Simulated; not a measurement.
{"formula": "Ba8Pt4Au", "space_group": "Cm", "property": "plasma frequency and Fermi velocity", "method": {"name": "r²SCAN", "program": "The DFT code and BoltzTraP2 26.3.1", "known_error": "In our tests on 28 metals, its plasma frequencies missed the measured ones by 13% in the median and were mostly too high, most of all in the magnets Fe and FeSn, at 1.7 and 2.6 times the measured."}, "notes": ["BoltzTraP2 interpolated the bands from 792 irreducible k-points. The sums over the Fermi surface are at 300 K, without spin–orbit coupling. The plasma frequency is Drude's, unscreened. All electrons are taken to have one mean free path λ, which isn't calculated. Correlations that make electrons heavier are left out."], "values": {"plasma_frequency_eV": 1.29, "rms_fermi_velocity_1e5_m_per_s": 2.55, "resistivity_times_mean_free_path_1e-16_ohm_m2": 80.8, "lowest_plasma_frequency_eV": 1.04, "highest_plasma_frequency_eV": 1.48, "resistivity_times_mean_free_path_along_best_axis_1e-16_ohm_m2": 63.4, "resistivity_times_mean_free_path_along_worst_axis_1e-16_ohm_m2": 112}, "structure": {"cell": {"a": 22.482, "b": 4.625, "c": 15.058, "beta": 131.36}, "sites": [["Ba", "2a", 0, 0, 0], ["Ba", "2a", 0.023, 0, 0.7427], ["Ba", "2a", 0.0719, 0, 0.4775], ["Ba", "2a", 0.3174, 0, 0.6635], ["Ba", "2a", 0.396, 0, 0.1379], ["Ba", "2a", 0.6439, 0, 0.3251], ["Ba", "2a", 0.691, 0, 0.0599], ["Ba", "2a", 0.7253, 0, 0.8128], ["Pt", "2a", 0.0156, 0, 0.2261], ["Pt", "2a", 0.2094, 0, 0.9343], ["Pt", "2a", 0.5038, 0, 0.8607], ["Pt", "2a", 0.6962, 0, 0.5771], ["Au", "2a", 0.1941, 0, 0.2247]], "relaxed_in": "r²SCAN", "starting_structure": "a calculated one from the Alexandria database"}, "ground_state": {"method": "r²SCAN", "program": "dft", "energy_above_hull_meV_per_atom": 73, "magnetic_order": "none"}, "notes_on_the_results": {"notes": ["The plasma frequency is 1.48 eV along b, 1.32 at 5° from c and 1.04 at 5° from the normal to the bc plane, with a root mean square of 1.29. On their own k-mesh, these sums have 0.44 states per eV and atom at the Fermi level.", "The resistivity times λ is 63.4 × 10⁻¹⁶ Ω m² along b, 80.2 along c and 112 normal to the bc plane, with a harmonic mean of 80.8."]}, "run_times": {"this_property": ["r²SCAN single point with band energies, 7 runs (13 atoms, 81 k-points): from 34 s (bands at 40 k-points) to 93 s (bands at 320 k-points) on 16 vCPUs, summing to 7.5 min.", "BoltzTraP2, band interpolation and Boltzmann transport, 4 runs (13 atoms, 7 bands): from 2 s (40 irreducible k-points) to 4 s (792 irreducible k-points) on 4 vCPUs (Intel Xeon), summing to 10 s.", "Together these used 2.0 vCPU-hours."]}}